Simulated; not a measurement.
{"formula": "Ta3Ir", "space_group": "Pm-3n", "property": "Mössbauer parameters", "of": {"nucleus": "193Ir"}, "method": {"name": "r²SCAN", "program": "dft", "known_error": "In our tests its isomer shifts missed 7 measured ones by 0.12 mm/s on average, of a range of 2.5, but none was in an alloy."}, "notes": ["The parameters are for atoms at rest. They are calculated with harder PAW data than usual. Velocities are for the γ ray of 73 keV.", "The isomer shift is against Ir metal, from the density at the nucleus by a straight line that is fitted to the measured shifts of 7 sites. So few sites make the known error itself unsure, and five of them are complex ions, which we calculated in salts of our own choice.", "The values leave out spin–orbit coupling."], "values": {"sites": {"Ir": {"isomer_shift_mm_per_s": 1.39, "quadrupole_splitting_mm_per_s": 0}}}, "structure": {"cell": {"a": 5.14}, "sites": [["Ta", "6c", 0.25, 0, 0.5], ["Ir", "2a", 0, 0, 0]], "relaxed_in": "r²SCAN", "starting_structure": "a calculated one from the Alexandria database"}, "ground_state": {"method": "r²SCAN", "program": "dft", "energy_above_hull_meV_per_atom": 0, "magnetic_order": "none"}, "notes_on_the_results": {"notes": ["By Löwdin's projections, Ir's d orbitals hold 7.79 electrons. These counts move charge from anions to cations, so they compare only between sites with like neighbours, and to about 0.03 electron."]}, "run_times": {"this_property": ["r²SCAN single point with electric field gradients, 2 runs (8 atoms, 800 eV cutoff): 33 s (1,372 k-points) and 51 s (2,916 k-points) on 4 vCPUs (AMD EPYC).", "r²SCAN single point (8 atoms, 686 k-points): 7 s on 4 vCPUs (AMD EPYC).", "Together these used 6.1 vCPU-minutes."]}}